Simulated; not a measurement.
{"formula": "IrPt8", "space_group": "I4/mmm", "property": "magnetic moments under pressure", "method": {"name": "r²SCAN, from cells of slightly less and more volume with the shape and atoms relaxed, at 0 K", "program": "dft", "known_error": "In our tests of r²SCAN on three strongly magnetic metals, the net moment's fall with pressure was within 12% of the measured one in two of them, but three times too small in YFe₂, and in 29 crystals whose d ln m/d ln V was 1 or more, another meta-GGA found no magnetic order in half, and typically differed by a factor of two in the rest."}, "notes": ["The values leave out spin–orbit coupling."], "caution": "The crystal's structure or ground state is in some doubt; see the notes after the results.", "values": {"log_moment_slope_with_log_volume": null, "hydrostatic_bulk_modulus_GPa": 264}, "structure": {"cell": {"a": 8.338, "c": 3.928}, "sites": [["Ir", "2a", 0, 0, 0], ["Pt", "8h", 0.335, 0.335, 0], ["Pt", "8i", 0.3315, 0, 0]], "relaxed_in": "r²SCAN", "starting_structure": "a calculated one from the Alexandria database"}, "ground_state": {"method": "r²SCAN", "program": "dft", "energy_above_hull_meV_per_atom": 41, "magnetic_order": "ferromagnetic", "kind_of_order_is_decided_in_this_method": false}, "notes_on_the_results": {"notes": ["With 2% less and more volume (steps of 0.02 in ln V), and the shape and atoms relaxed, in the same magnetic order, the pressure changes by +5.84 and −4.70 GPa, which is a bulk modulus of 264 GPa. Each 1% of volume changes a by 0.33% and c by 0.34%.", "The moments are lost when squeezed, so no slope is given. From the squeezed cell to the stretched one, the integral of the spin density's size is 0.000, 0.153 and 0.406 μB per atom.", "The remaining notes are on the crystal's structure and ground state.", "The magnetic order is undecided, since the lowest states are too close to rank with confidence. DFT often gives a metal weak moments that the real one lacks, so this one's may not be real."]}, "run_times": {"this_property": ["r²SCAN relaxation in a fixed cell, 9 runs (9 atoms, 648 k-points, spin-polarised): from 27 s to 64 s (both of those: 3 steps) on 16 vCPUs (Intel Xeon), summing to 6.1 min."]}}